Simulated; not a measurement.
{"material": "amorphous Si₆₉Sr₃₁ oxide", "family": "silicate glasses and oxynitrides", "design": {"base": "Si", "second": "Sr", "second_percent": 31, "third": null, "third_percent": 0, "fourth": null, "fourth_percent": 0, "nitrogen": 0}, "nominal_atomic_percent": {"O": 62.83, "Si": 25.65, "Sr": 11.52}, "method": "The learned potential PET-MAD-S 1.6 cooled 6 melts of about 101 atoms (starting temperature 3600 to 4400 K) at 80 to 98 K/ps, with its pressure corrected to DFT's, to 45% of their starting temperature, and then to 300 K in a few ps. r²SCAN+rVV10 then relaxed each glass's atoms and volume at 0 K. Springs kept the hot anions from pairing. So fast a quench leaves more disorder than a real glass has, and the composition may really crystallise or unmix. VASP then calculated the cells in r²SCAN+rVV10 at one k-point, without spin. A cell counts as relaxed if no force is over 0.15 eV/Å. A learned potential proposes how the ions follow a strain or a field, and directions in which it slides are pinned. That can leave one cell's modulus a fifth too high. The moduli are Voigt's averages, an upper bound. Neighbours are counted within 1.32 times the cation's usual distance to its three nearest anions, and their means are over the cations. The mean bond length averages each kind of bond's median. The formation energy is from the elements' crystals and molecules, whose runs had their own cutoff and k-meshes, with no correction. The electrons' responses are plain r²SCAN's. The spectrum is of independent electrons on a finer mesh, with the empty bands raised by HSE06's shift. Tauc's line is fitted where α is 30,000 to 200,000 per cm, and no gap is given where it ends well below the cells' lowest transitions. The index is at 633 nm, from ε∞ in a finite field, with that spectrum's dispersion.", "check_against_measurements": {"summary": "Against measurements on dense films and bulk glasses of oxides and oxynitrides, this method's mean error, and its root-mean-square error in a change, were: density 1% low and 5% (45 cases); Young's modulus 18% low and 21% (29 cases); index 1% high and 3% (34 cases); dielectric constant κ 3% low and 37% (76 cases); Tauc gap 13% low and 23% (31 cases, and 1 with no value). Over amorphous materials of all sorts, they were 1% high and 2% for 50 bond lengths, and 1% high and 13% for 53 coordination numbers. No formation energy or thermal conductivity was compared.", "properties": {"density": {"bar": "met", "least_change_taken_as_resolved": "12%"}, "Young's modulus": {"bar": "missed, with an error in a change of 21% (23% among films), against a bar of 11% and 64% for predicting no change", "least_change_taken_as_resolved": "26%"}, "refractive index": {"bar": "missed, with an error in a change of 4.1% among films, against a bar of 3.5% and 19% for predicting no change", "least_change_taken_as_resolved": "7%"}, "dielectric constant κ": {"bar": "missed, with an error in a change of 37% (45% among films), against a bar of 15% and 90% for predicting no change", "least_change_taken_as_resolved": "57%"}, "Tauc gap": {"bar": "missed, with an error in a change of 23%, against a bar of 9% and 39% for predicting no change", "least_change_taken_as_resolved": "26%"}, "mean bond length": {"bar": "missed, with an error in a change of 2.7% among films, against a bar of 2% and 22% for predicting no change", "least_change_taken_as_resolved": "4%"}, "mean coordination number": {"bar": "missed, with an error in a change of 13% (15% among films), against a bar of 10% and 69% for predicting no change", "least_change_taken_as_resolved": "17%"}}}, "density_g_per_cm3": {"mean": 3.08, "standard_error": 0.023, "cells": 6}, "youngs_modulus_gpa": {"mean": 62.141, "standard_error": 2.006, "cells": 6}, "refractive_index": {"mean": 1.575, "standard_error": 0.006, "cells": 4}, "static_dielectric_constant": {"mean": 6.853, "standard_error": 0.147, "cells": 4}, "tauc_gap_ev": {"mean": 6.153, "standard_error": 0.017, "cells": 4}, "mean_coordination": {"mean": 4.841, "standard_error": 0.053, "cells": 6}, "mean_bond_length_angstrom": {"mean": 2.047, "standard_error": 0.011, "cells": 6}, "formation_energy_ev_per_atom": {"mean": -3.119, "standard_error": 0.004, "cells": 6}, "reuss_lower_bound_on_youngs_modulus_gpa": 54.87, "neighbours": {"O": {"Si": {"number": 1.636, "median_distance_angstrom": 1.628}, "Sr": {"number": 1.228, "median_distance_angstrom": 2.605}}, "Si": {"O": {"number": 4.006, "median_distance_angstrom": 1.628}}, "Sr": {"O": {"number": 6.7, "median_distance_angstrom": 2.605}}}, "spectrum": {"note": "Near and below the gap it includes the defect states that so fast a quench leaves.", "photon_energy_ev": [5.2, 5.7, 6.2, 6.7, 7.2, 7.7, 8.2, 8.7, 9.2], "epsilon_2": [0.001, 0.011, 0.04, 0.108, 0.196, 0.33, 0.503, 0.868, 1.292]}, "notes_on_the_results": {"remarks": ["HSE06's highest filled and lowest empty levels at Γ, which may be a defect's, lie 5.48, 5.28, 5.54, 5.14 eV apart in the cells. It puts the six levels on each side of the gap 1.10 eV further apart, on average, than r²SCAN does.", "Tauc's line is fitted to the cells' mean r²SCAN spectrum of independent electrons, raised by that much, where α is 30,000 to 200,000 cm⁻¹. α first reaches 10,000 cm⁻¹ at 6.50 eV and 100,000 cm⁻¹ at 8.10 eV.", "The cells' own indices are 1.572, 1.561, 1.587, 1.578, and those cells' mean density is 3.083 g/cm³."]}, "run_times": ["melt and quench on the learned potential PET-MAD-S 1.6 (with VASP's single points, to correct its pressure), 6 runs (100 to 102 atoms): 5,962 to 6,196 s each on 4 vCPUs (AMD EPYC).", "r²SCAN+rVV10 relaxation in VASP, 6 runs (100 to 102 atoms): 303 to 1,283 s each on 16 vCPUs (AMD EPYC, Intel Xeon).", "r²SCAN response to a field in VASP, 4 runs (100 to 102 atoms): 1,185 to 3,028 s each on 16 vCPUs (AMD EPYC, Intel Xeon).", "r²SCAN+rVV10 force constants in VASP, 4 runs (100 to 102 atoms): 471 to 760 s each on 16 vCPUs (AMD EPYC).", "r²SCAN+rVV10 elastic constants in VASP, 6 runs (100 to 102 atoms): 762 to 1,230 s each on 16 vCPUs (AMD EPYC, Intel Xeon).", "HSE06 levels in VASP, 4 runs (100 to 102 atoms): 155 to 210 s each on 16 vCPUs (AMD EPYC).", "r²SCAN optical spectrum in VASP, 4 runs (100 to 102 atoms): 472 to 1,194 s each on 16 vCPUs (AMD EPYC, Intel Xeon).", "r²SCAN response to a field in VASP (again, by damped steps, as the Born charges had missed their sum rule), 3 runs (100 to 102 atoms): 1,812 to 3,023 s each on 16 vCPUs (AMD EPYC)."]}